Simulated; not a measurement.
{"formula": "Pd5Sb", "space_group": "C2/m", "property": "Bader charges", "method": {"name": "r²SCAN, with Bader's analysis of the density", "program": "our DFT code", "known_error": "In our tests on over 100 crystals, our DFT code's and VASP's mean charges of an element differed by 0.01 e in the median, and by about 0.3 e at most, in perchlorates, where our DFT code's match a calculation with all the electrons."}, "notes": ["Sites are numbered by element in the order of the structure's list, and are given only where an element's atoms differ by 0.05 e or more.", "A Bader charge is not an oxidation state: in a salt it's usually smaller, and in an alloy it also counts how the atoms share the space.", "Our own script averages the atoms' charges, and gives any maximum of the density on a bond between two like atoms of a non-metal or metalloid to those atoms.", "Electrons between the atoms, as in an electride, count as an atom's unless the density has a maximum there.", "The values leave out spin–orbit coupling."], "values": {"mean_charges_e": {"Pd": -0.15, "Sb": 0.75}, "charges_of_unlike_sites_e": {"Pd1": -0.18, "Pd2": -0.12, "Pd3": -0.16, "Pd4": -0.14}, "mean_basin_volumes_Å3": {"Pd": 15.8, "Sb": 16.2}}, "structure": {"cell": {"a": 5.695, "b": 7.846, "c": 8.574, "beta": 94.89}, "sites": [["Pd", "4g", 0, 0.2077, 0], ["Pd", "4i", 0.2562, 0, 0.5088], ["Pd", "4i", 0.3132, 0, 0.8476], ["Pd", "8j", 0.0182, 0.2412, 0.6668], ["Sb", "4i", 0.2399, 0, 0.1965]], "relaxed_in": "r²SCAN", "starting_structure": "a calculated one, made by putting other elements into a structure from the Materials Project or the Crystallography Open Database and relaxing it with the learned potential PET-OMat"}, "ground_state": {"method": "r²SCAN", "program": "our DFT code", "energy_above_hull_meV_per_atom": 0, "magnetic_order": "none"}, "run_times": {"this_property": ["Our DFT code, r²SCAN single point with Bader charges (12 atoms, 486 k-points): 25 s on 16 vCPUs (AMD EPYC)."]}}